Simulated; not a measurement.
{"formula": "NdGaO3", "space_group": "Pnma", "property": "the electronic and static permittivities, Born charges and optical vibrations at Γ", "method": {"name": "the dielectric response, starting from the crystal as relaxed in r²SCAN+D4", "program": "our DFT code", "run_in": "r²SCAN+D4", "as_run": ["Our DFT code calculated the response to a field by perturbation theory in r²SCAN, and the vibrations at Γ from displacements in r²SCAN+D4, for the relaxed crystal."], "by_quantity": ["birefringence: r²SCAN, of the electrons alone, at long wavelengths; in size", "electronic permittivity: r²SCAN", "refractive index: r²SCAN, of the electrons alone, at long wavelengths"], "in_general": "Perturbation theory gives the electronic permittivity and, except in most magnets, the Born charges. Where it can't take the ground state's functional, another stands in. Harmonic vibrations give the ions' part. Against measurements, r²SCAN's electronic permittivity was typically 5% off (HSE06's 2%), at worst 31% high or 66% low, and the top frequency 3%. Across 120 crystals, r²SCAN's static permittivity was typically 4% off below 20, and 21% above. Our DFT code gives the electrons' response and force constants. A repeat uses VASP. Our own scripts take slopes where runs give only forces or Berry phases, impose symmetry and sum rules, find the modes, and apply Gonze and Lee's formulas.", "caveats": ["Our PAW files hold the 4f electrons of Nd in the core, as those of a trivalent ion, so its 4f moments and levels are left out unless a method treats that shell by name."]}, "notes": ["Our DFT code calculated the response to a field by perturbation theory in r²SCAN, and the vibrations at Γ from displacements in r²SCAN+D4, for the relaxed crystal."], "structure": {"cell": {"a": 5.499, "b": 7.702, "c": 5.423}, "sites": [["Nd", "4c", 0.0437, 0.25, 0.4895], ["Ga", "4a", 0, 0, 0], ["O", "4c", 0.4828, 0.25, 0.58], ["O", "8d", 0.2122, 0.5429, 0.713]], "relaxed_in": "r²SCAN+D4", "starting_structure": "a measured one from the Crystallography Open Database"}, "values": {"electronic_permittivity": "4.45 (in r²SCAN)", "static_permittivity": 19.9, "refractive_index": "2.11 (in r²SCAN)", "birefringence": "0.039 (in r²SCAN)", "lowest_optical_vibration_at_Γ_in_cm⁻¹": 95, "highest_vibration_at_Γ_without_the_longitudinal_shift_in_cm⁻¹": 704, "highest_vibration_at_Γ_with_the_longitudinal_shift_in_cm⁻¹": 704}, "notes_on_the_results": {"notes": ["Electronic permittivity ε∞, with the ions held: 4.45 along a, 4.37 along b and 4.54 along c, with a mean of 4.45. Well below the gap and above the vibrations, the mean gives a refractive index of 2.110, and the birefringence is 0.039.", "Born charges in e, as means over directions: Nd +4.07, Ga +3.33, O1 −2.47 (principal values −2.66, −2.66 and −2.08), O2 −2.46 (principal values −2.74, −2.40 and −2.25).", "Static permittivity, with the ions free and the cell held: 20.2 along a, 19.1 along b and 20.2 along c, with a mean of 19.9. Of the 15.4 that the ions add to the mean, 1.75 comes from the vibration at 284 cm⁻¹ (kinetic energy 63% O and 33% Ga), 1.68 from that at 275 cm⁻¹ (61% Ga and 38% O) and 1.57 from that at 288 cm⁻¹ (68% O and 27% Ga). The lowest vibration that adds 0.1 or more is at 122 cm⁻¹ (77% Nd and 20% Ga), and adds 0.18. The polar vibrations' mean frequency, weighted by what each adds and taken over inverse squares, is 242 cm⁻¹.", "Optical vibrations at Γ, without the longitudinal shift, run from 95 to 704 cm⁻¹, and number 57. The lowest one's kinetic energy is 89% Nd, and the highest one's 100% O. With the field that a long polar wave brings, the polar vibrations reach 657 cm⁻¹ at most, so the highest frequency is still the 704 of one that isn't polar."]}, "run_times": {"this_calculation": ["Our DFT code, r²SCAN+D4 finite-difference Γ-point phonons with their ground state (20 atoms, 36 k-points): 69 s on 16 vCPUs (AMD EPYC).", "Our DFT code, r²SCAN DFPT permittivity and Born charges with their ground state (20 atoms, 36 k-points, 144-point k-mesh for the field's response in a reduced basis): 2.2 min on 16 vCPUs (Intel Xeon).", "Together these used 54 vCPU-minutes."]}}